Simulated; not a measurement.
{"formula": "K2CuAs", "space_group": "Cmcm", "property": "orbital make-up of the electronic states", "method": {"name": "r²SCAN+rVV10, with Löwdin's projections of the states", "program": "our DFT code", "known_error": "In our tests on 61 crystals, our DFT code and VASP agreed within 0.05 eV on a centre and 1 point on a share nine times in ten, but another choice of orbitals often changes a share by 10 to 60% of itself, and typically moves a centre by 0.1 eV, or by 0.3 for an early metal's d and 0.7 for a metal's p."}, "notes": ["Our DFT code projects the states on free atoms' orbitals, made orthogonal by Löwdin's method, and our own script averages over energy, so counts and shares are approximate.", "A shell's centre is the mean energy of the middle 80% of its filled states, over all its element's atoms, and its marks are the means around their 10% and 90% points. Its count includes its share of the bonds, so a formally empty shell has one too.", "Energies are from the valence-band top, and states are counted down to −12 eV, or −17 for K 3p, As 4s and As 4p. A shell may have gaps between its marks, so its centre is a mean and needn't be a level. Weight in a distant band can pull a mark far out, and the centre too.", "The shares of the highest filled and the lowest empty state are means over any states that are degenerate with them. Those within 0.3 eV can differ, since a flatter band nearby can outweigh that state.", "The remaining notes are on the crystal's structure and ground state.", "The gap in r²SCAN+rVV10 is typically 20 to 30% too narrow, by our tests."], "caution": "Some of these results are doubtful; see the notes after them.", "values": {"filled_shells": {"K 3p": {"electrons_per_atom": 6.0, "centre_eV": -14.82, "lower_mark_eV": -15.0, "upper_mark_eV": -14.6}, "Cu 3d": {"electrons_per_atom": 9.8, "centre_eV": -2.01, "lower_mark_eV": -2.8, "upper_mark_eV": -1.1}, "As 4s": {"electrons_per_atom": 1.7, "centre_eV": -9.88, "lower_mark_eV": -10.2, "upper_mark_eV": -7.4}, "As 4p": {"electrons_per_atom": 4.6, "centre_eV": -1.59, "lower_mark_eV": -3.4, "upper_mark_eV": -0.3}}, "shares_within_0.3_eV_of_the_valence_band_top_percent": {"As 4p": 64, "Cu 3d": 24, "the rest": 11}, "shares_within_0.3_eV_of_the_conduction_band_bottom_percent": {"As 4p": 6, "Cu 3d": 1, "the rest": 92}, "shares_of_the_highest_filled_state_percent": {"As 4p": 70, "Cu 3d": 22, "the rest": 8}, "shares_of_the_lowest_empty_state_percent": {"As 4p": 3, "the rest": 97}}, "structure": {"cell": {"a": 9.944, "b": 7.527, "c": 5.786}, "sites": [["K", "8g", 0.169, 0.3544, 0.25], ["Cu", "4a", 0, 0, 0], ["As", "4c", 0, 0.7589, 0.25]], "relaxed_in": "r²SCAN+rVV10", "starting_structure": "a calculated one from the Materials Project"}, "ground_state": {"method": "r²SCAN+rVV10", "program": "our DFT code", "energy_above_hull_meV_per_atom": 0, "magnetic_order": "none"}, "notes_on_the_results": {"notes": ["The highest energy at which K 3p holds most of the states is −14.56 eV, and the next band begins 4.20 eV above that.", "The rest of the states lies in shells that aren't named, such as most elements' outer s, or in no orbital, as between the atoms. At the conduction-band bottom it is so large that the named shells are a poor description. Most metals' empty p shells aren't projected on, so their neighbours' counts and shares take in part of that weight."]}, "run_times": {"this_property": ["Our DFT code, r²SCAN+rVV10 single point with density of states (8 atoms, 80 k-points, 810-point k-mesh for the density of states): 16 s on 16 vCPUs (AMD EPYC)."]}}